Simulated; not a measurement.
{"formula": "GaS", "space_group": "P6_3/mmc", "property": "point defect", "of": {"defect": "Br on S's site"}, "method": {"name": "r²SCAN+rVV10 supercell at one k-point, searched from several starting structures in PBEsol, corrected for its size, and set against HSE06's band edges", "program": "VASP 6.6.1, with our DFT code for the band edges and the permittivity, and pydefect 0.10.1 for the correction", "known_error": "Twenty donors' levels were 0.15 eV from measured ones on average, but the seven deeper than 0.1 eV were 0.4 off and the worst 1.4; formation energies were 0.5 eV off for Schottky and Frenkel pairs, nearly all in halides, and a like calculation of neutral oxygen vacancies was 0.8 eV off."}, "notes": ["Charges from +1 to −1 were calculated, in a supercell of 56 atoms whose images lie 9.5 Å apart. There, at one mean-value k-point, away from Γ, VASP relaxed ten defect structures with PBEsol, and then, with r²SCAN+rVV10, the best at each charge that the defect held. A relaxation stops, often at its first step in the second functional, once it is predicted to gain under 4 meV more in the first or 8 meV in the second, and that gain is counted. One that runs out of steps may have up to 50 meV left. The size correction (after Kumagai and Oba) uses a static permittivity of 5.3 to 9.4 by axis.", "Only the nearest neighbours are listed, so longer bonds may be left out.", "The remaining notes are on the crystal's structure and ground state.", "The gap in r²SCAN+rVV10 is typically 20 to 30% too narrow, by our tests."], "values": {"host_band_gap_eV": 2.33, "stable_charges": [1, 0, -1], "transition_levels": [{"charges": "+1/0", "above_valence_band_eV": 1.68, "below_conduction_band_eV": 0.65}, {"charges": "0/-1", "above_valence_band_eV": 1.93, "below_conduction_band_eV": 0.4}], "formation_energy_with_fermi_level_at_valence_band_top_eV": {"+1": -0.15, "0": 1.53, "-1": 3.46}, "formation_energy_with_fermi_level_in_mid_gap_eV": 1.01, "growth_for_these_energies": {"favours_the_defect": "most", "chemical_potentials_from_elements_at_0_K_eV": {"Br": -1.26, "S": -1.55}, "in_equilibrium_with": ["elemental Ga", "solid GaBr₂ from Alexandria"]}, "unpaired_electrons": {"+1": 0, "0": 1, "-1": 0}, "capture_of_a_carrier": {"charge_before": 0, "captures": "hole", "zero_phonon_line_eV": 1.68, "relaxation_energy_eV": 0.6, "mean_phonon_energy_meV": 21, "huang_rhys_factor": 28.0, "classical_barrier_to_nonradiative_capture_eV": 0.49, "emission_peak_if_radiative_eV": 1.08, "emission_width_at_300_K_eV": 0.43}}, "structure": {"cell": {"a": 3.579, "c": 15.566}, "sites": [["Ga", "4f", "1/3", "2/3", 0.1717], ["S", "4f", "1/3", "2/3", 0.6029]], "relaxed_in": "r²SCAN+rVV10", "starting_structure": "a measured one from the Crystallography Open Database"}, "ground_state": {"method": "r²SCAN+rVV10", "program": "our DFT code", "energy_above_hull_meV_per_atom": 0, "magnetic_order": "none"}, "notes_on_the_results": {"notes": ["Aligned by the mean electrostatic potential, HSE06's valence-band top lies 0.29 eV below r²SCAN+rVV10's, and its conduction-band bottom 0.17 eV above r²SCAN+rVV10's, whose gap is 1.87 eV with the supercell's settings. Unless it is said below, a deep level stays put while those edges move, so its depth changes by that edge's shift.", "At a charge of +1, it has 3 Ga at 2.58 Å, where S had 3 Ga at 2.33 Å. At a charge of 0, with one unpaired electron and 31% of the atoms' spin on one Ga, it has 2 Ga at 2.51 to 2.53 Å, where S had 3 Ga at 2.33 Å (of which 1 Ga is now 3.11 Å away). At a charge of −1, it has 2 Ga at 2.48 to 2.51 Å, where S had 3 Ga at 2.33 Å (of which 1 Ga is now 3.57 Å away), and one Ga atom has moved 1.2 Å away from the defect's site.", "At a charge of 0 the defect can capture a hole from the valence-band top, which frees 1.68 eV. The atoms then move, by 4.7 amu^½ Å in mass-weighted distance, and give 0.60 eV to phonons, so the emission peaks at 1.08 eV. Of that relaxation, 0.07 eV is the correction for the cell's size, mostly for the ions' polarisation beyond it. The motion and its forces are only those within the cell. By the forces that set off that motion, the phonons' mean energy is 21 meV, and so the Huang–Rhys factor is 28. That makes the band 0.27 eV wide at half its height in the cold, and 0.43 eV at 300 K. The two states' parabolas cross 0.49 eV up, which is the classical barrier to capture without light. Any error in HSE06's gap passes into these energies. Stiff modes rule the phonons' mean energy, so the Huang–Rhys factor is a lower bound. In our tests in GaN, this method's emission peaks were 0.15 to 0.9 eV too low.", "Br₂ is taken as no richer than at 1000 K and 1 bar, and all else is at 0 K. With the Fermi level less than 0.15 eV above the valence-band top its energy is below zero, so it would form until it had pushed the Fermi level back."]}, "run_times": {"this_property": ["Our DFT code, r²SCAN single point, 2 runs (8 atoms): 5 s (98 k-points) and 7 s (363 k-points) on 4 vCPUs (AMD EPYC).", "Our DFT code, r²SCAN single point with band energies, 3 runs (8 atoms): from 6 s (98 k-points, bands at 8 k-points) to 8 s (98 k-points, bands at 53 k-points) on 4 vCPUs (AMD EPYC), summing to 21 s.", "Our DFT code, HSE06 single point with band energies (8 atoms, 98 k-points, bands at 2 k-points): 27 s on 16 vCPUs (AMD EPYC).", "Our DFT code, r²SCAN DFPT Γ-point phonons, permittivity and Born charges with their ground state (8 atoms, 128 k-points, further k-points of its own for the field's response): 23 s on 16 vCPUs (AMD EPYC).", "pydefect, finite-size charge corrections, 11 runs: 2 s each on 4 vCPUs (AMD EPYC), summing to 22 s.", "Its runs, timed or not, include those on the perfect crystal, and any on an element, but not those behind its hull of competing phases."]}}